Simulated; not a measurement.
{"formula": "TiCuIn", "space_group": "Cmcm", "property": "surface energy and work function", "of": {"face": "(1 1 0)", "termination": "In, with Cu at 0.62 Å beneath it as cut"}, "method": {"name": "r²SCAN on a slab", "program": "dft", "known_error": "In our r²SCAN tests on four faces of Fe and Ni, work functions were 0.25 to 1.0 eV too low, and Fe's mean surface energy matched measurement; other magnets' are untested."}, "notes": ["The slab was started in the crystal's magnetic order, and no other was tried at the face.", "The surface stress is rough: in our test on one face of a metal, it went from 0.8 to 1.9 N/m with the mesh and the thickness.", "The moments are sizes, for each element's outermost atoms, however deep those lie. Each is within a sphere whose radius is about 0.4 of its atom's shortest bond, so a change in that bond at the face changes the value by that alone.", "The slab is bare and stoichiometric. A learned potential (PET-OMat) chose its cut and starting positions, from which r²SCAN relaxed it. A reconstruction may have been missed, and no other thickness was tried."], "caution": "The crystal's structure or ground state is in some doubt; see the notes after the results.", "structure": {"cell": {"a": 4.271, "b": 10.818, "c": 4.254}, "sites": [["Ti", "4c", 0, 0.0958, 0.25], ["Cu", "4c", 0, 0.7541, 0.25], ["In", "4c", 0, 0.3998, 0.25]], "relaxed_in": "r²SCAN", "starting_structure": "a calculated one from the Open Quantum Materials Database", "slab": {"atoms": 24, "thickness_A": 15.9, "surface_cell": {"a": 4.25, "b": 5.81, "gamma": 90.0}}}, "values": {"surface_energy_J_per_m2": 1.61, "work_function_eV": 4.36, "tensile_surface_stress_averaged_over_directions_N_per_m": 1.6, "outer_atoms_move_out_from_slab_middle_A": {"In": -0.08}, "moment_within_spheres_of_topmost_atoms_μB": {"Ti": 0.66}, "their_moment_within_spheres_in_the_crystal_μB": {"Ti": 0.53}}, "ground_state": {"method": "r²SCAN", "program": "dft", "energy_above_hull_meV_per_atom": 43, "magnetic_order": "antiferromagnetic", "kind_of_order_is_decided_in_this_method": false}, "notes_on_the_results": {"notes": ["The cut breaks 24.3 Ti–In (3.01 Å), 8.1 Cu–Cu (3.02 Å), 8.1 Cu–In (2.66 Å), 8.1 In–In (3.04 Å) and 8.1 Ti–Cu (2.74 Å) bonds per nm², for the two new faces together.", "The remaining notes are on the crystal's structure and ground state.", "The magnetic order is undecided, since the lowest states are too close to rank with confidence. DFT often gives a metal weak moments that the real one lacks, so this one's may not be real."]}, "run_times": {"this_property": ["The learned potential PET-OMat, first guess at the structure, which DFT may not use (12 atoms): 10 s on 4 vCPUs (Intel Xeon).", "The learned potential PET-OMat, screening and relaxations of candidate slabs, 3 runs (at most 96 atoms): from 51 s (1 face) to 2.0 min (13 faces) on 16 vCPUs, summing to 4.0 min.", "r²SCAN relaxation in a fixed cell (24 atoms, 45 k-points, spin-polarised, cell with vacuum, 4 steps): 4 s on one H100 GPU.", "r²SCAN single point, 3 runs (spin-polarised): from 4 s (24 atoms, 91 k-points, cell with vacuum) to 4 s (12 atoms, 1,120 k-points) on one H100 GPU, summing to 13 s.", "r²SCAN relaxation in a fixed cell, 2 runs (spin-polarised, cell with vacuum, 4 steps): 64 s (36 atoms, 35 k-points) and 2.4 min (24 atoms, 63 k-points) on 16 vCPUs (Intel Xeon).", "r²SCAN single point, 2 runs (spin-polarised, cell with vacuum): 2.2 min (36 atoms, 70 k-points) and 4.3 min (24 atoms, 130 k-points) on 16 vCPUs (Intel Xeon).", "r²SCAN single point (12 atoms, 1,170 k-points, spin-polarised): 3.5 min on 4 vCPUs (Intel Xeon Platinum 8488C).", "Together these used 4.0 vCPU-hours and 17 s of an H100.", "These runs were for 3 cuts of its faces together."]}}